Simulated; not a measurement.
{"material": "amorphous Ge₅₀Zn₄₀Al₁₀ oxide", "family": "optical oxide films and glasses", "design": {"base": "Ge", "second": "Al", "second_percent": 10, "third": "Zn", "third_percent": 40, "fourth": null, "fourth_percent": 0}, "nominal_atomic_percent": {"Al": 3.92, "Ge": 19.61, "O": 60.78, "Zn": 15.69}, "method": "One cell of this glass, which learned potentials quenched from the melt and DFT then relaxed. One cell's values scatter about the glass's. Springs kept the hot anions from pairing. So fast a quench leaves more disorder than a real glass has, and the composition may really crystallise or unmix. VASP then calculated the cells in r²SCAN+rVV10 at one k-point, without spin. A learned potential proposes how the ions follow a strain or a field, and directions in which it slides are pinned. That can leave one cell's modulus a fifth too high. The moduli are Voigt's averages, an upper bound. Neighbours are counted within 1.32 times the cation's usual distance to its three nearest anions, and their means are over the cations. The mean bond length averages each kind of bond's median. The formation energy is from the elements' crystals and molecules, with no correction. The electrons' responses are plain r²SCAN's. The spectrum is of independent electrons on a finer mesh, with the empty bands raised by HSE06's shift. Tauc's line is fitted where α is 30,000 to 200,000 per cm, and no gap is given where it ends well below the cells' lowest transitions. The index is at 633 nm, from ε∞ in a finite field, with that spectrum's dispersion.", "check_against_measurements": {"summary": "Against measurements on dense films and bulk glasses of oxides and oxynitrides, this method's mean error, and its root-mean-square error in a change, were: density 1% low and 5% (45 cases); Young's modulus 18% low and 21% (29 cases); index 1% high and 3% (34 cases); dielectric constant κ 3% low and 37% (76 cases); Tauc gap 13% low and 23% (31 cases, and 1 with no value). Over amorphous materials of all sorts, they were 1% high and 2% for 50 bond lengths, and 1% high and 13% for 53 coordination numbers. No formation energy or thermal conductivity was compared.", "properties": {"density": {"bar": "met", "least_change_taken_as_resolved": "12%"}, "Young's modulus": {"bar": "missed, with an error in a change of 21% (23% among films), against a bar of 11% and 64% for predicting no change", "least_change_taken_as_resolved": "26%"}, "refractive index": {"bar": "missed, with an error in a change of 4.1% among films, against a bar of 3.5% and 19% for predicting no change", "least_change_taken_as_resolved": "7%"}, "dielectric constant κ": {"bar": "missed, with an error in a change of 37% (45% among films), against a bar of 15% and 90% for predicting no change", "least_change_taken_as_resolved": "57%"}, "Tauc gap": {"bar": "missed, with an error in a change of 23%, against a bar of 9% and 39% for predicting no change", "least_change_taken_as_resolved": "26%"}, "mean bond length": {"bar": "missed, with an error in a change of 2.7% among films, against a bar of 2% and 22% for predicting no change", "least_change_taken_as_resolved": "4%"}, "mean coordination number": {"bar": "missed, with an error in a change of 13% (15% among films), against a bar of 10% and 69% for predicting no change", "least_change_taken_as_resolved": "17%"}}}, "atoms_in_the_cell": {"Al": 4, "Ge": 20, "O": 62, "Zn": 16}, "density_g_per_cm3": 4.823, "youngs_modulus_gpa": 86.323, "mean_coordination": 4.55, "mean_bond_length_angstrom": 1.877, "formation_energy_ev_per_atom": -1.845, "bulk_modulus_gpa": 82.929, "shear_modulus_gpa": 32.537, "failures": [], "structure_from_the_learned_potential": {"cubic_cell_side_angstrom": 10.815, "positions_angstrom": {"Al": [[7.731, 8.547, 9.16], [2.294, 4.347, 4.008], [2.296, 1.796, 5.293], [2.04, 6.811, 6.084]], "Ge": [[2.856, 1.618, 2.135], [1.005, 9.467, 4.602], [9.052, 5.548, 9.362], [1.508, 10.427, 9.923], [1.258, 5.09, 8.829], [9.087, 8.674, 3.583], [9.495, 0.237, 8.861], [5.987, 8.093, 3.588], [5.196, 7.869, 0.428], [0.829, 3.619, 1.277], [8.423, 3.687, 1.461], [5.52, 1.92, 6.018], [2.81, 6.004, 0.324], [8.028, 0.95, 2.706], [4.591, 3.651, 8.478], [5.26, 3.495, 2.914], [8.071, 2.835, 4.906], [8.102, 5.801, 3.69], [4.467, 0.315, 8.853], [5.048, 5.844, 7.017]], "O": [[7.416, 9.033, 4.03], [4.797, 1.784, 7.823], [5.526, 3.172, 9.899], [7.957, 4.66, 5.02], [10.067, 9.443, 4.829], [4.468, 2.329, 1.775], [2.477, 6.354, 9.437], [2.263, 2.412, 3.536], [1.87, 6.062, 4.537], [3.628, 6.907, 6.92], [10.709, 5.782, 9.842], [0.277, 0.777, 9.4], [7.099, 9.304, 7.733], [6.329, 0.406, 2.721], [9.577, 10.792, 7.138], [3.819, 8.69, 10.57], [4.847, 8.808, 4.704], [1.985, 4.455, 0.178], [1.022, 5.847, 7.188], [0.346, 3.582, 8.384], [5.222, 5.426, 8.73], [1.576, 9.187, 8.714], [1.023, 4.591, 2.71], [8.508, 7.074, 8.643], [1.034, 9.833, 0.64], [9.712, 2.789, 5.863], [8.008, 4.729, 10.573], [8.919, 5.225, 2.293], [1.561, 8.67, 3.234], [2.154, 7.081, 1.449], [9.061, 10.365, 2.352], [9.004, 9.675, 9.878], [6.154, 2.744, 4.299], [6.011, 0.187, 5.898], [6.482, 6.447, 3.333], [5.667, 0.243, 10.131], [4.868, 4.061, 6.678], [7.171, 2.51, 6.506], [3.472, 10.779, 2.152], [1.896, 3.522, 5.562], [6.513, 4.14, 1.838], [2.851, 3.778, 8.639], [1.99, 1.14, 6.944], [1.706, 8.602, 5.983], [4.154, 9.724, 7.829], [10.046, 3.354, 0.721], [4.004, 4.533, 3.463], [9.895, 7.897, 2.231], [8.643, 2.713, 3.119], [4.042, 1.454, 5.1], [7.832, 1.917, 1.039], [5.253, 8.569, 2.039], [8.994, 7.018, 4.61], [2.933, 0.703, 9.707], [6.302, 6.833, 6.36], [8.341, 0.932, 4.621], [1.566, 2.005, 1.026], [4.616, 6.133, 0.529], [8.758, 4.779, 7.79], [1.163, 0.4, 4.703], [6.698, 7.955, 10.451], [8.421, 1.6, 9.013]], "Zn": [[5.208, 0.354, 1.19], [0.302, 4.081, 6.418], [1.68, 2.191, 8.478], [10.22, 0.894, 5.475], [2.578, 9.039, 1.616], [7.819, 10.524, 6.315], [2.192, 10.117, 7.112], [8.798, 2.905, 7.698], [9.967, 9.372, 0.9], [5.048, 10.743, 4.148], [5.575, 8.928, 6.576], [6.903, 1.83, 10.162], [0.862, 6.749, 2.899], [8.133, 6.227, 6.627], [3.197, 8.046, 8.767], [6.046, 4.852, 10.763]]}}, "structure_relaxed_by_dft": {"cubic_cell_side_angstrom": 10.74, "positions_angstrom": {"Al": [[7.693, 8.508, 9.113], [2.273, 4.347, 3.965], [2.249, 1.823, 5.255], [2.044, 6.788, 6.02]], "Ge": [[2.836, 1.585, 2.128], [0.996, 9.414, 4.56], [9.027, 5.533, 9.274], [1.498, 10.354, 9.898], [1.265, 5.06, 8.736], [9.013, 8.643, 3.568], [9.426, 0.261, 8.823], [5.916, 8.031, 3.588], [5.176, 7.806, 0.428], [0.821, 3.55, 1.28], [8.379, 3.64, 1.433], [5.47, 1.92, 5.974], [2.808, 5.91, 0.351], [7.969, 0.931, 2.698], [4.541, 3.623, 8.418], [5.227, 3.475, 2.875], [8.02, 2.815, 4.874], [8.062, 5.758, 3.637], [4.444, 0.293, 8.801], [5.059, 5.797, 6.927]], "O": [[7.344, 8.953, 4.081], [4.735, 1.767, 7.773], [5.443, 3.142, 9.859], [7.868, 4.625, 4.959], [9.99, 9.375, 4.841], [4.436, 2.302, 1.736], [2.492, 6.286, 9.39], [2.25, 2.441, 3.499], [1.853, 6.051, 4.478], [3.622, 6.851, 6.865], [10.68, 5.741, 9.807], [0.273, 0.799, 9.393], [7.04, 9.27, 7.703], [6.282, 0.365, 2.72], [9.532, 10.712, 7.107], [3.81, 8.646, 10.488], [4.739, 8.723, 4.675], [2.068, 4.328, 0.241], [1.001, 5.864, 7.127], [0.295, 3.576, 8.311], [5.222, 5.387, 8.647], [1.535, 9.116, 8.678], [0.96, 4.559, 2.701], [8.532, 7.086, 8.574], [1.041, 9.748, 0.689], [9.655, 2.791, 5.813], [7.971, 4.674, 10.453], [8.897, 5.189, 2.242], [1.478, 8.599, 3.18], [2.147, 6.999, 1.462], [9.004, 10.249, 2.369], [8.934, 9.632, 9.855], [6.107, 2.703, 4.254], [5.946, 0.178, 5.851], [6.451, 6.413, 3.24], [5.659, 0.197, 10.062], [4.827, 4.01, 6.6], [7.119, 2.497, 6.479], [3.467, 10.675, 2.219], [1.877, 3.547, 5.53], [6.5, 4.094, 1.805], [2.793, 3.765, 8.547], [1.881, 1.149, 6.886], [1.72, 8.565, 5.938], [4.096, 9.645, 7.766], [9.984, 3.301, 0.662], [3.982, 4.543, 3.411], [9.772, 7.789, 2.218], [8.616, 2.681, 3.09], [3.976, 1.452, 5.08], [7.794, 1.855, 1.029], [5.215, 8.541, 2.024], [8.954, 6.954, 4.612], [2.919, 0.705, 9.662], [6.294, 6.82, 6.277], [8.295, 0.913, 4.604], [1.513, 1.905, 1.034], [4.614, 6.075, 0.549], [8.732, 4.808, 7.678], [1.163, 0.423, 4.605], [6.692, 7.849, 10.395], [8.355, 1.624, 8.962]], "Zn": [[5.191, 0.293, 1.184], [0.258, 4.129, 6.338], [1.61, 2.174, 8.451], [10.179, 0.906, 5.462], [2.601, 8.932, 1.638], [7.767, 10.457, 6.26], [2.148, 10.064, 7.081], [8.75, 2.927, 7.655], [9.908, 9.27, 0.899], [4.932, 10.671, 4.111], [5.527, 8.878, 6.524], [6.833, 1.824, 10.102], [0.764, 6.678, 2.846], [8.184, 6.308, 6.522], [3.167, 7.975, 8.694], [6.032, 4.839, 10.655]]}}, "run_times": ["melt and quench on the learned potential PET-MAD-S 1.6, 6 runs (102 atoms): 2,289 to 3,006 s each on 16 vCPUs (AMD EPYC, Intel Xeon).", "r²SCAN+rVV10 relaxation in VASP, 6 runs (102 atoms): 550 to 2,460 s each on 16 vCPUs (AMD EPYC, Intel Xeon).", "r²SCAN response to a field in VASP, 4 runs (102 atoms): 1,514 to 2,865 s each on 16 vCPUs (AMD EPYC, Intel Xeon).", "r²SCAN+rVV10 force constants in VASP, 4 runs (102 atoms): 1,132 to 1,960 s each on 16 vCPUs (AMD EPYC).", "r²SCAN+rVV10 elastic constants in VASP, 6 runs (102 atoms): 1,678 to 2,892 s each on 16 vCPUs (AMD EPYC, Intel Xeon).", "HSE06 levels in VASP, 4 runs (102 atoms): 215 to 306 s each on 16 vCPUs (AMD EPYC, Intel Xeon).", "r²SCAN optical spectrum in VASP, 4 runs (102 atoms): 1,299 to 2,030 s each on 16 vCPUs (AMD EPYC, Intel Xeon)."]}